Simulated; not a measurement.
{"formula": "TmTe", "space_group": "Fm-3m", "property": "the elastic constants, and the bulk, shear and Young's moduli", "method": {"name": "small strains, starting from the crystal as relaxed in LDA", "program": "our DFT code", "run_in": "LDA", "as_run": ["Our DFT code strained the relaxed crystal, in LDA."], "in_general": "The cell is strained slightly along each independent direction, its atoms are relaxed, and the elastic constants are read from the stresses, in the ground state's own method and magnetic order. The moduli are Hill's means for a dense polycrystal at 0 K. They say how a perfect crystal gives at first, and nothing of when it yields or breaks. Our DFT code, VASP or ABINIT gives the forces and stresses, and our own scripts fit the constants to them. Outside our DFT code they also relax the atoms, and they correct VASP's stress for its cutoff.", "caveats": ["The ground state's runs didn't search the filling of the open d or f shell, so a state of lower energy, perhaps with a gap, may have been missed.", "Its ground states have the 4f electrons of Tm in the valence, without multiplets, so a moment is a spin moment alone. The real Tm²⁺ ion also has a larger orbital moment."]}, "notes": ["Our DFT code strained the relaxed crystal, in LDA."], "caution": "Some of these results are doubtful; see the notes after them.", "structure": {"cell": {"a": 6.067}, "sites": [["Tm", "4a", 0, 0, 0], ["Te", "4b", 0.5, 0.5, 0.5]], "relaxed_in": "LDA", "starting_structure": "a measured one from the Crystallography Open Database"}, "values": {"bulk_modulus_in_GPa": 51, "shear_modulus_in_GPa": 35, "Young's_modulus_in_GPa": 86}, "notes_on_the_results": {"notes": ["Elastic constants in GPa (atoms relaxed under strains of about 2%): C₁₁ = 143, C₁₂ = 5.0, C₄₄ = 21.6.", "A polycrystal, by Hill's mean: bulk modulus 51.1 GPa, shear modulus 35.2 GPa, Young's modulus 85.9 GPa, Poisson's ratio 0.22. The crystal is so anisotropic that the mean is only a rough guide, since Reuss's and Voigt's bounds put the shear modulus between 29.8 and 40.6 GPa."]}, "run_times": {"this_calculation": ["Our DFT code, LDA relaxation in a fixed cell for the elastic constants, 2 runs (2 atoms, 19×19×19 k-mesh, spin-polarised, 1 step): 81 s each on 16 vCPUs (Intel Xeon).", "Our DFT code, LDA relaxation in a fixed cell for the elastic constants (2 atoms, 19×19×19 k-mesh, spin-polarised, 1 step): 28 s on 4 vCPUs (Intel Xeon).", "Together these used 45 vCPU-minutes."]}}